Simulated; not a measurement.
{"formula": "V12InAl3", "space_group": "Pmmm", "property": "relaxed structure and formation energy", "method": {"name": "r²SCAN", "program": "dft", "known_error": "On magnetic metals in our tests, it missed measured formation enthalpies by 0.08 eV per atom and volumes by 2% on average. Its competing phases and elements may have used any of our builds. Put on one zero, their energies agreed within 0.13 meV per atom in nine of ten, but about one magnetic run in fifty ended in another state."}, "notes": ["A learned potential took the relaxation's first steps, and DFT finished it. No distortion of lower symmetry was looked for, except any that an order of spins or orbitals brings, so the crystal may be unstable against one.", "The hull is built from a list of measured and predicted phases of these elements, in the same method. Most of those were relaxed by a learned potential and then loosely by DFT, which in a few left the potential's cell as it was.", "In our tests the cohesive energies of 22 transition metals missed by 0.4 eV per atom on average, and a compound carries its elements' errors in proportion.", "The states at the Fermi level are averaged over about 0.1 eV.", "A label such as V1 counts that element's sites, in the structure's order.", "The formation energy is relative to bcc V, tetragonal In and fcc Al.", "Our list of phases has no other structure of this formula, so none was compared.", "r²SCAN can give a metal moments that are too large, or that the real one lacks, and can choose the wrong order."], "caution": "Some of these results are doubtful; see the notes after them.", "structure": {"cell": {"a": 4.892, "b": 4.9, "c": 9.769}, "sites": [["V", "2i", 0.2409, 0, 0], ["V", "2j", 0.2545, 0, 0.5], ["V", "2r", 0, 0.5, 0.1311], ["V", "2r", 0, 0.5, 0.3762], ["V", "4v", 0.5, 0.2453, 0.2574], ["In", "1f", 0.5, 0.5, 0], ["Al", "1h", 0.5, 0.5, 0.5], ["Al", "2q", 0, 0, 0.2512]], "relaxed_in": "r²SCAN", "before_relaxation": {"source": "a calculated one from the Alexandria database", "space_group": "Pmmm", "cell": {"a": 4.833, "b": 4.911, "c": 9.631}, "sites": [["V", "2i", 0.2329, 0, 0], ["V", "2j", 0.2663, 0, 0.5], ["V", "2r", 0, 0.5, 0.1372], ["V", "2r", 0, 0.5, 0.3736], ["V", "4v", 0.5, 0.2408, 0.2607], ["In", "1f", 0.5, 0.5, 0], ["Al", "1h", 0.5, 0.5, 0.5], ["Al", "2q", 0, 0, 0.2518]]}}, "values": {"formation_energy_eV_per_atom": -0.126, "energy_above_hull_meV_per_atom": 92, "cohesive_energy_eV_per_atom": 4.45, "band_gap_eV": 0.0, "states_at_fermi_level_per_eV_per_atom": 0.86, "unenhanced_sommerfeld_coefficient_mJ_per_K2_per_mol_of_atoms": 2.02, "density_g_per_cm3": 5.72, "volume_Å3_per_atom": 14.64, "magnetic_order": "antiferromagnetic", "kind_of_order_is_decided_in_this_method": true, "net_moment_μB_per_formula_unit": 0.0, "dimensions_of_bonding": 3, "is_polar": false, "nearest_neighbours_Å": {"V–V": 2.36, "V–Al": 2.68, "V–In": 2.76}, "neighbours": {"V1 and V3": "10 V (2 at 2.36 to 2.56 and 8 at 3.01 to 3.06 Å), 2 Al at 2.72 Å and 2 In at 2.76 Å", "V2 and V4": "10 V (2 at 2.39 to 2.49 and 8 at 2.92 to 3.00 Å) and 4 Al at 2.73 to 2.74 Å", "V5": "10 V (2 at 2.40 to 2.50 and 8 at 2.92 to 3.06 Å), 3 Al (1 at 2.68 and 2 at 2.73 Å) and 1 In at 2.81 Å", "In": "12 V (8 at 2.76 and 4 at 2.81 Å) [icosahedron]", "Al1 and Al2": "12 V at 2.68 to 2.74 Å [icosahedron]"}, "lowest_mixture_of_other_formulas": [{"formula": "V3Al", "space_group": "Fm-3m", "share_of_atoms": 0.75, "formation_energy_eV_per_atom": -0.278, "structure_is_from": "our own calculations"}, {"formula": "V", "share_of_atoms": 0.163}, {"formula": "V2In5", "space_group": "P4/mbm", "share_of_atoms": 0.087, "formation_energy_eV_per_atom": -0.106, "structure_is_by_analogy": true}], "energy_above_that_mixture_meV_per_atom": 92}, "notes_on_the_results": {"notes": ["In its magnetic order, a distortion strains the crystal by up to 1.0% and shifts atoms by up to 0.06 Å, which is averaged out in the structure that is given."]}, "run_times": {"relaxation_and_ground_state": ["The learned potential PET-OMat, first guess at the structure, which DFT may not use (16 atoms): 13 s on 4 vCPUs (AMD EPYC).", "r²SCAN single point (16 atoms, 48 k-points, spin-polarised): 5.1 min on 4 vCPUs (AMD EPYC).", "r²SCAN single point, 6 runs (16 atoms, 144 k-points, spin-polarised, light settings): 36 s to 3.1 min each on 16 vCPUs, summing to 9.2 min.", "r²SCAN relaxation, 6 runs (spin-polarised): from 38 s (16 atoms, 180 k-points, 8 steps) to 7.0 min (32 atoms, 80 k-points, 11 steps) on 16 vCPUs, summing to 19 min.", "r²SCAN single point (16 atoms, 144 k-points, light settings): 11 s on 4 vCPUs (AMD EPYC).", "r²SCAN single point, 77 runs (spin-polarised): from 10 s (16 atoms, 144 k-points, light settings) to 2.1 min (32 atoms, 216 k-points) on 16 vCPUs, summing to 39 min.", "r²SCAN single point with band energies (16 atoms, 384 k-points, bands at 482 k-points, spin-polarised): 2.3 min on 16 vCPUs (AMD EPYC).", "Together these used 19 vCPU-hours."]}}